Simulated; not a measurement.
{"formula": "La2PdPtAu", "space_group": "P2_1/m", "property": "plasma frequency and Fermi velocity", "method": {"name": "r²SCAN", "program": "The DFT code and BoltzTraP2 26.3.1", "known_error": "In our tests on 28 metals, its plasma frequencies missed the measured ones by 13% in the median and were mostly too high, most of all in the magnets Fe and FeSn, at 1.7 and 2.6 times the measured."}, "notes": ["BoltzTraP2 interpolated the bands from 1743 irreducible k-points. The sums over the Fermi surface are at 300 K, without spin–orbit coupling. The plasma frequency is Drude's, unscreened. All electrons are taken to have one mean free path λ, which isn't calculated. Correlations that make electrons heavier are left out."], "structure": {"cell": {"a": 7.399, "b": 4.539, "c": 7.544, "beta": 107.71}, "sites": [["La", "2e", 0.1567, 0.25, 0.3575], ["La", "2e", 0.2949, 0.25, 0.9401], ["Pd", "2e", 0.5406, 0.25, 0.6462], ["Pt", "2e", 0.8837, 0.25, 0.9212], ["Au", "2e", 0.6897, 0.25, 0.3365]], "relaxed_in": "r²SCAN", "starting_structure": "a calculated one from the Alexandria database"}, "values": {"plasma_frequency_eV": 3.03, "rms_fermi_velocity_1e5_m_per_s": 3.55, "resistivity_times_mean_free_path_1e-16_ohm_m2": 21.5, "lowest_plasma_frequency_eV": 2.42, "highest_plasma_frequency_eV": 3.45, "resistivity_times_mean_free_path_along_best_axis_1e-16_ohm_m2": 17.0, "resistivity_times_mean_free_path_along_worst_axis_1e-16_ohm_m2": 30.7}, "ground_state": {"method": "r²SCAN", "program": "dft", "energy_above_hull_meV_per_atom": 99, "magnetic_order": "none"}, "notes_on_the_results": {"notes": ["The plasma frequency is 3.45 eV at 3° from a, 3.13 along b and 2.42 at 3° from the normal to the ab plane, with a root mean square of 3.03. On their own k-mesh, these sums have 0.67 states per eV and atom at the Fermi level.", "The resistivity times λ is 17.0 × 10⁻¹⁶ Ω m² at 2° from a, 20.7 along b and 30.7 at 2° from the normal to the ab plane, with a harmonic mean of 21.5."]}, "run_times": {"this_property": ["r²SCAN single point with band energies, 8 runs (10 atoms, 210 k-points): from 18 s (bands at 320 k-points) to 81 s (bands at 871 k-points) on 16 vCPUs, summing to 5.3 min.", "BoltzTraP2, band interpolation and Boltzmann transport, 4 runs (10 atoms, 6 bands): from 2 s (96 irreducible k-points) to 12 s (1,743 irreducible k-points) on 4 vCPUs (AMD EPYC), summing to 19 s.", "Together these used 87 vCPU-minutes."]}}